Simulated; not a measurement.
{"material": "amorphous HfO₂", "defect": "Ba in place of Hf", "method": "These results are calculated by density functional theory, in the hybrid HSE06 unless a key names another functional. The film is modelled by 6 periodic cells, with no surface, which were chosen from 12 for a low energy and a wide gap. First the learned potential PET-MAD-S 1.6 quenched them from the melt at about 70 K/ps, with springs to keep hot anions from pairing. r²SCAN then aged each by keeping whichever of over 100 local disturbances lowered it, and r²SCAN+rVV10 relaxed it to zero stress. Plain r²SCAN then relaxed its atoms once more. Each site is a random Hf atom of a cell. The film only relaxes about the defect, and isn't melted or annealed with it, so an impurity that was there during growth may be bonded otherwise. Our plane-wave PAW DFT code relaxed each charge at fixed volume and spin, first in r²SCAN (500 eV) from distorted starts and from the neighbouring charges' structures, and then in HSE06 (450 eV) from the best of those, at Γ. Spin–orbit coupling and zero-point motion are left out. Charged cells have Kumagai and Oba's correction, and vertical levels that of Gake et al., both in our own code, with the film's dielectric constants from perturbation theory in r²SCAN, at Γ in one to three of its cells.", "known_error": "In our tests, mostly on vacancies, H and main-group guests in oxides and nitrides, a site's thermodynamic level in HSE06 moved by 0.05 eV in VASP at the same structures (root mean square), by 0.2 in a cell four times as large, and by 0.2 with 60% more starts, which moved a mean of six sites by 0.1. Most hardly moved, and a few by 1 eV or more. Those starts moved HSE06's vertical levels by 0.4 eV, and formation energies in both HSE06 and r²SCAN by 0.2, apart from two sites in Si₃N₄. Where we compared them, HSE06's gaps of such cells lay from about 1.5 eV under measured ones (SiO₂ and AlN) to about 1 over (Nb₂O₅), so whether a level near an edge is in a real film's gap isn't settled.", "check_against_measurements": "In HSE06, eleven vertical levels in amorphous oxides were 0.9 eV from measured absorption, photoemission and detrapping energies (root mean square), which misses our bar of 0.6, though an absorption also has the attraction that these leave out. The error in a change was 1.2 eV, against 2.1 for predicting none. HSE06's thermodynamic levels in two silicate glasses failed against redox potentials in melts: under 80% of pairs were in order, and changes were worse than predicting none. A melt compensates each charge and these cells don't, and the errors follow the defect's charge, by about 1 eV for each unit.", "definitions": "A level is the Fermi level at which two relaxed charges are equal in energy, whatever barrier lies between them. A vertical level keeps the atoms of its first charge, and has no attraction between electron and hole. Each method's edges are its own highest filled and lowest empty levels of the same cell with nothing added. They can be tail states, and they and the film's own traps can lie on the miscoordinated atoms that a fast quench leaves. U is the level at which a charge gains an electron less that at which it loses one. It is given only at sites where every carrier is on or beside the defect, and the spin on the Ba changes in both steps with no bond between anions made or broken, so its mean needn't be the difference of the mean levels. A carrier counts as spread if under about half of it lies in a sphere of 15 atoms' volume. So small a cell can't hold a shallow, hydrogen-like state. A state with no unpaired electron is spin-restricted. Each method has its own state of each charge, which is the lowest that it found, except that one with a spread carrier has to be 0.7 eV lower to count, and one with a carrier trapped elsewhere 0.5 eV. Charges that weren't tried can be lower, as the film itself can trap further carriers. A bond is any contact within 0.45 Å of the covalent radii's sum that no third atom bridges at over 80°. Formation energies have the Fermi level at the method's own valence edge, and exchange atoms with bcc Ba and hcp Hf. They leave out what the glass itself gained, where undoing the defect shows a gain. If the Ba held all the change, its formal valence would be the charge plus 4. An atom's spin or share is that in its Voronoi cell.", "charges_tried": ["0", "−1", "−2"], "site": "6 of 6", "place_angstrom": [6.62, 7.55, 4.53], "bonds_of_the_Hf_that_was_there_in_r2scan": "O at 2.02, O at 2.07, O at 2.09, O at 2.13, O at 2.17, O at 2.29, O at 2.34 Å", "the_host_cells_atoms_by_number_of_bonds_in_r2scan": {"Hf": {"5": 1, "6": 12, "7": 19, "8": 4}, "O": {"2": 3, "3": 42, "4": 25, "5": 2}}, "structure_before_relaxing_made_from_the_r2scan_host": {"lattice_angstrom": [[11.318, 0.218, -0.187], [0.216, 10.967, -0.018], [-0.187, -0.018, 10.689]], "positions_angstrom": {"Hf1": [10.1, 7.27, 6.88], "Hf2": [10.08, 7.34, -0.16], "Hf3": [4.22, 4.71, 1.27], "Hf4": [3.18, 8.56, 7.41], "Hf5": [4.3, 5.72, 5.97], "Hf6": [0.74, 1.91, 9.26], "Hf7": [3.31, 7.65, 10.53], "Hf8": [9.92, 6.94, 3.65], "Hf9": [4.31, 1.42, 3.61], "Hf10": [8.03, 4.73, 6.18], "Hf11": [7.99, 10.23, 10.1], "Hf12": [1.18, 5.61, 9.34], "Hf13": [7.8, 1.91, 4.42], "Hf14": [5.63, 3.45, 8.88], "Hf15": [8.94, 9.8, 5.06], "Hf16": [10.22, 3.78, 3.94], "Hf17": [-0.33, 9.79, 8.67], "Hf18": [8.78, 4.35, 9.51], "Hf19": [6.71, 10.39, 2.45], "Hf20": [6.57, 7.14, 8.35], "Hf21": [2.04, 3.28, 3.38], "Hf22": [1.45, 6.5, 2.17], "Hf23": [1.15, 5.49, 5.66], "Hf24": [7.9, 4.55, 2.11], "Hf25": [3.75, 8.6, 3.21], "Hf26": [10.22, 2.08, 1.03], "Hf27": [1.9, 0.21, 1.03], "Hf28": [3.78, 1.9, 6.77], "Hf29": [4.54, -0.04, 9.56], "Hf30": [0.54, 1.5, 5.99], "Hf31": [6.94, 7.34, 1.05], "Hf32": [6.18, 10.42, 6.59], "Hf33": [1.08, 9.06, 5.13], "Hf34": [10.05, 9.96, 1.89], "Hf35": [8.76, 1.84, 7.6], "O36": [9.69, 5.17, 2.56], "O37": [3.11, 9.21, 5.15], "O38": [9.78, 5.43, 5.28], "O39": [1.72, 8.12, 3.36], "O40": [7.88, 0.41, 6.14], "O41": [3.01, 9.28, 1.21], "O42": [3.91, 9.16, 9.28], "O43": [-0.02, 0.03, 1.91], "O44": [1.46, 3.71, 9.03], "O45": [4.67, 6.93, 7.61], "O46": [5.22, 1.12, 5.49], "O47": [6.82, 5.11, 8.75], "O48": [8.09, 9.11, 1.48], "O49": [5.84, 8.35, 2.53], "O50": [0.67, 3.43, 5.29], "O51": [7.43, 2.56, 8.99], "O52": [6.85, 9.63, 4.55], "O53": [2.89, 4.73, 4.82], "O54": [10.83, 1.2, 7.48], "O55": [6.56, 8.44, 6.69], "O56": [8.64, 3.49, 0.59], "O57": [6.64, 10.46, 8.54], "O58": [4.18, 3.32, 2.84], "O59": [8.41, 6.46, 7.53], "O60": [6.31, 1.42, 3.07], "O61": [10.65, 7.96, 8.67], "O62": [4.65, 7.15, 4.48], "O63": [10.56, 7.67, 1.81], "O64": [8.84, 0.55, 0.82], "O65": [4.28, 10.51, 7.26], "O66": [7.81, 4.04, 4.18], "O67": [8.43, 6.07, 0.42], "O68": [6.09, 5.48, 1.71], "O69": [6.28, 10.68, 0.41], "O70": [13.85, 1.58, 2.38], "O71": [8.97, 2.56, 2.78], "O72": [8.68, 7.77, 5.19], "O73": [9.27, 3.87, 7.57], "O74": [4.69, 10.48, 3.01], "O75": [0.48, 5.53, 3.71], "O76": [0.31, 5.68, 7.47], "O77": [3.1, 5.57, 10.33], "O78": [8.67, 10.98, 3.39], "O79": [-0.68, 5.29, -0.74], "O80": [1.95, 1.55, 7.47], "O81": [4.43, 3.86, 7.11], "O82": [10.03, 2.55, 9.59], "O83": [2.17, 4.61, 1.87], "O84": [4.95, 3.51, 10.67], "O85": [4.87, 1.65, 8.45], "O86": [10.4, 9.15, 3.78], "O87": [9.76, 2.22, 5.3], "O88": [2.78, 1.97, 4.98], "O89": [3.51, 6.84, 1.9], "O90": [2.57, 6.8, 6.28], "O91": [0.65, 10.94, 4.84], "O92": [10.21, 9.42, -0.15], "O93": [1.0, 6.91, 0.3], "O94": [5.38, 7.29, 10.3], "O95": [8.98, 0.03, 8.69], "O96": [7.32, 2.83, 6.29], "O97": [11.37, 7.46, 5.24], "O98": [12.01, 2.19, 11.05], "O99": [2.2, 7.41, 8.86], "O100": [10.13, 9.39, 6.61], "O101": [0.15, 2.76, 2.81], "O102": [7.8, 8.15, 9.74], "O103": [3.03, 0.9, 10.38], "O104": [7.86, 6.76, 3.06], "O105": [1.33, 9.34, 7.2], "O106": [0.72, -0.22, 9.83], "O107": [6.39, 5.84, 5.77], "Ba108": [6.62, 7.55, 4.53]}}, "gap_in_hse06_ev": 5.61, "gap_in_r2scan_ev": 4.49, "levels": [{"charges": "0/−1", "above_valence_edge_in_hse06_ev": 3.34, "below_conduction_edge_in_hse06_ev": 2.27, "above_valence_edge_in_r2scan_ev": 2.44, "notes_on_hse06": ["Here the spin changes on the atoms beside the Ba, and hardly on the Ba itself."]}, {"charges": "−1/−2", "above_valence_edge_in_hse06_ev": 1.27, "below_conduction_edge_in_hse06_ev": 4.34, "above_valence_edge_in_r2scan_ev": 0.58, "notes_on_hse06": ["Here the spin changes on the atoms beside the Ba, and hardly on the Ba itself."]}, {"charges": "0/−2", "above_valence_edge_in_hse06_ev": 2.31, "below_conduction_edge_in_hse06_ev": 3.31, "above_valence_edge_in_r2scan_ev": 1.51}], "vertical_levels": [{"from_charge": "−1", "to_charge": "−2", "above_valence_edge_in_hse06_ev": 2.99, "below_conduction_edge_in_hse06_ev": 2.62}], "gained_by_the_glass_itself_in_hse06_ev": 0.12, "gained_by_the_glass_itself_in_r2scan_ev": 0.16, "states_in_hse06": [{"charge": "0", "unpaired_electrons": 0, "carriers": "on or beside the defect", "lowest_of_the_charges_tried_at_fermi_levels": "below 2.31 eV", "formation_energy_in_r2scan_ev": 6.11, "bonds_of_the_added_Ba": "O at 2.52, O at 2.60, O at 2.61, O at 2.74, O at 2.78, O at 2.79, O at 2.80, O at 3.00, O at 3.07 Å", "new_bonds_between_anions": ["O62–O90 at 1.43 Å"], "other_minima": [{"uncorrected_energy_over_this_in_hse06_ev": 1.2, "unpaired_electrons": 0}], "unpaired_electrons_tried_in_either_method": [0, 2], "starts": {"HSE06": 2, "r²SCAN": 26}, "largest_force_ev_per_angstrom": 0.032, "relaxed_positions_of_atoms_that_moved_over_0.15_angstrom": {"Hf1": [10.19, 7.19, 6.75], "Hf2": [10.01, 7.48, -0.3], "Hf3": [4.31, 4.69, 1.09], "Hf4": [3.24, 8.85, 7.02], "Hf5": [4.12, 5.73, 7.33], "Hf6": [0.94, 1.78, 9.26], "Hf7": [3.37, 7.66, 10.31], "Hf9": [4.11, 1.58, 3.65], "Hf10": [7.77, 4.69, 6.93], "Hf11": [7.95, 10.47, 10.09], "Hf12": [1.37, 5.54, 9.33], "Hf13": [7.2, 2.31, 4.88], "Hf14": [6.06, 2.91, 9.18], "Hf15": [8.66, 9.67, 5.15], "Hf16": [9.98, 3.63, 4.21], "Hf17": [-0.22, 9.79, 8.41], "Hf18": [9.25, 4.35, 9.64], "Hf19": [6.58, 10.46, 2.63], "Hf20": [6.75, 7.71, 8.24], "Hf21": [1.64, 3.21, 2.36], "Hf22": [1.45, 6.53, 1.98], "Hf23": [1.2, 5.1, 5.67], "Hf24": [8.0, 4.74, 1.98], "Hf25": [3.68, 8.76, 2.9], "Hf27": [1.77, 0.1, 1.01], "Hf28": [3.78, 2.36, 6.9], "Hf29": [4.39, -0.09, 9.72], "Hf30": [0.92, 1.31, 5.95], "Hf31": [6.96, 7.48, 0.99], "Hf32": [6.16, 10.56, 6.66], "Hf33": [0.89, 8.98, 4.88], "Hf34": [9.87, 10.01, 1.98], "Hf35": [8.88, 1.69, 7.66], "O36": [9.82, 5.06, 2.73], "O37": [3.01, 8.99, 4.89], "O38": [9.96, 5.38, 5.3], "O39": [1.61, 8.31, 2.99], "O40": [7.76, 0.47, 6.2], "O41": [3.2, 9.43, 1.01], "O42": [3.48, 9.33, 9.11], "O45": [4.92, 7.83, 7.22], "O46": [5.24, 1.7, 5.55], "O47": [7.33, 4.45, 9.07], "O48": [7.94, 9.24, 1.48], "O49": [5.67, 8.42, 2.39], "O50": [0.44, 3.17, 5.46], "O51": [7.49, 1.47, 9.29], "O52": [6.55, 9.77, 4.69], "O53": [2.79, 4.21, 6.56], "O54": [10.97, 1.15, 7.41], "O55": [7.42, 8.88, 6.79], "O56": [8.9, 3.49, 0.68], "O57": [6.29, 9.97, 8.68], "O58": [3.74, 3.43, 2.7], "O59": [8.61, 6.48, 7.82], "O60": [6.11, 1.47, 3.22], "O62": [3.97, 6.11, 5.25], "O63": [10.75, 7.35, 1.67], "O64": [8.75, 0.64, 0.96], "O65": [4.21, 10.54, 6.73], "O66": [7.06, 4.36, 5.07], "O69": [6.15, 10.84, 0.49], "O70": [13.71, 1.49, 2.35], "O71": [8.21, 3.12, 3.21], "O72": [8.75, 7.58, 5.16], "O73": [9.44, 3.77, 7.73], "O74": [4.51, 10.61, 3.08], "O75": [1.25, 5.05, 3.54], "O76": [0.45, 5.72, 7.46], "O77": [3.52, 5.54, 10.03], "O78": [8.52, 10.8, 3.44], "O79": [-0.38, 5.45, -0.59], "O80": [2.13, 1.46, 7.61], "O81": [4.76, 3.86, 7.92], "O82": [10.16, 2.38, 9.62], "O83": [2.03, 4.69, 1.07], "O84": [5.12, 3.26, 10.87], "O85": [4.89, 1.35, 8.39], "O86": [10.27, 8.99, 3.7], "O87": [9.19, 2.33, 5.5], "O88": [2.74, 1.82, 5.14], "O90": [2.79, 6.61, 5.88], "O91": [0.54, 10.9, 4.71], "O92": [10.09, 9.47, 0.03], "O93": [1.55, 7.17, 0.04], "O94": [5.43, 7.51, 10.13], "O95": [9.04, -0.25, 8.51], "O96": [7.13, 2.76, 7.08], "O97": [11.55, 7.24, 5.03], "O98": [12.07, 2.34, 11.18], "O99": [2.71, 7.0, 8.37], "O100": [10.27, 9.28, 6.35], "O101": [-0.26, 2.58, 2.87], "O102": [7.9, 8.25, 9.87], "O103": [2.78, 0.99, 10.29], "O104": [8.0, 6.76, 2.75], "O105": [1.32, 9.41, 6.98], "O106": [0.56, -0.24, 9.9], "O107": [6.2, 5.92, 7.25], "Ba108": [6.25, 7.0, 4.66]}}, {"charge": "−1", "unpaired_electrons": 1, "carriers": "on or beside the defect", "formation_energy_in_r2scan_ev": 8.55, "correction_included_in_hse06_ev": 0.12, "bonds_of_the_added_Ba": "O at 2.47, O at 2.48, O at 2.49, O at 2.50, O at 2.52, O at 2.58, O at 2.85 Å", "atoms_with_most_spin": [{"atom": "O62", "spin": 0.78, "from_the_added_atom_angstrom": 2.5, "bonds": "Hf at 2.17, Hf at 2.48, Ba at 2.52 Å"}, {"atom": "O90", "spin": 0.2, "from_the_added_atom_angstrom": 4.3, "bonds": "Hf at 2.06, Hf at 2.06, Hf at 2.25 Å"}], "other_minima": [{"uncorrected_energy_over_this_in_hse06_ev": 0.22, "unpaired_electrons": 1, "carriers": "some trapped elsewhere in the film"}, {"uncorrected_energy_over_this_in_hse06_ev": 0.22, "unpaired_electrons": 1}, {"uncorrected_energy_over_this_in_hse06_ev": 1.3, "unpaired_electrons": 1, "carriers": "some trapped elsewhere in the film"}], "unpaired_electrons_tried_in_either_method": [1], "starts": {"HSE06": 5, "r²SCAN": 14}, "largest_force_ev_per_angstrom": 0.041, "relaxed_positions_of_atoms_that_moved_over_0.15_angstrom": {"Hf2": [10.3, 7.33, -0.11], "Hf5": [4.28, 5.65, 6.37], "Hf12": [1.3, 5.5, 9.37], "Hf14": [5.68, 3.39, 9.15], "Hf23": [1.15, 5.36, 5.82], "Hf24": [8.02, 4.72, 2.07], "Hf25": [3.66, 8.69, 3.09], "Hf28": [3.6, 2.4, 6.77], "Hf31": [6.97, 7.47, 0.96], "O36": [9.89, 5.17, 2.57], "O42": [3.66, 9.24, 9.4], "O44": [1.56, 3.64, 8.86], "O45": [4.74, 7.22, 7.57], "O46": [5.0, 1.35, 5.67], "O47": [6.83, 5.09, 9.01], "O48": [8.0, 9.26, 1.49], "O49": [5.67, 8.48, 2.28], "O52": [6.77, 9.83, 4.59], "O53": [2.92, 4.24, 5.7], "O55": [6.88, 8.66, 6.97], "O56": [8.73, 3.64, 0.54], "O57": [6.61, 10.82, 8.59], "O58": [4.12, 3.47, 3.12], "O59": [8.51, 6.34, 7.65], "O62": [4.0, 6.65, 4.47], "O63": [10.79, 7.51, 1.85], "O65": [4.37, 10.28, 7.34], "O67": [8.58, 6.21, 0.29], "O69": [6.16, 10.79, 0.4], "O70": [13.9, 1.72, 2.29], "O74": [4.59, 10.56, 3.09], "O75": [0.85, 5.32, 3.8], "O77": [3.21, 5.47, 10.37], "O79": [-0.53, 5.25, -0.7], "O81": [4.47, 4.11, 7.65], "O84": [5.04, 3.37, 10.97], "O85": [4.64, 1.77, 8.42], "O88": [2.57, 1.83, 4.95], "O92": [10.1, 9.38, -0.03], "O93": [1.17, 6.91, 0.27], "O99": [2.31, 7.23, 8.8], "O102": [7.57, 8.31, 9.75], "O103": [2.87, 0.95, 10.25], "O104": [8.09, 6.84, 2.74], "O107": [6.3, 5.62, 6.26], "Ba108": [6.42, 7.35, 4.48]}}, {"charge": "−2", "unpaired_electrons": 0, "lowest_of_the_charges_tried_at_fermi_levels": "above 2.31 eV", "formation_energy_in_r2scan_ev": 9.13, "correction_included_in_hse06_ev": 0.41, "bonds_of_the_added_Ba": "O at 2.40, O at 2.43, O at 2.45, O at 2.50, O at 2.52, O at 2.61, O at 2.89 Å", "unpaired_electrons_tried_in_either_method": [0], "starts": {"HSE06": 2, "r²SCAN": 10}, "largest_force_ev_per_angstrom": 0.033, "relaxed_positions_of_atoms_that_moved_over_0.15_angstrom": {"Hf2": [10.27, 7.32, -0.12], "Hf5": [4.23, 5.77, 6.13], "Hf14": [5.64, 3.45, 9.05], "Hf23": [1.12, 5.38, 5.84], "Hf24": [8.03, 4.73, 2.06], "Hf28": [3.62, 2.43, 6.71], "Hf29": [4.45, 0.05, 9.46], "Hf31": [6.97, 7.45, 0.92], "O36": [9.9, 5.16, 2.55], "O42": [3.71, 9.26, 9.41], "O44": [1.54, 3.66, 8.92], "O45": [4.71, 7.25, 7.5], "O46": [5.01, 1.35, 5.64], "O47": [6.83, 5.11, 9.01], "O48": [8.02, 9.24, 1.47], "O49": [5.69, 8.45, 2.24], "O52": [6.79, 9.82, 4.59], "O53": [2.91, 4.29, 5.49], "O55": [6.91, 8.67, 6.96], "O57": [6.62, 10.84, 8.58], "O58": [4.13, 3.41, 3.07], "O59": [8.51, 6.34, 7.65], "O62": [4.19, 6.78, 4.38], "O63": [10.75, 7.6, 1.84], "O65": [4.37, 10.29, 7.33], "O66": [7.83, 4.2, 4.15], "O67": [8.57, 6.18, 0.28], "O69": [6.17, 10.79, 0.4], "O74": [4.59, 10.47, 3.16], "O75": [0.78, 5.37, 3.81], "O81": [4.47, 4.14, 7.49], "O84": [4.98, 3.41, 10.88], "O85": [4.62, 1.8, 8.37], "O88": [2.58, 1.82, 4.94], "O90": [2.48, 6.71, 6.44], "O102": [7.57, 8.29, 9.73], "O103": [2.88, 0.95, 10.27], "O104": [8.15, 6.83, 2.7], "O107": [6.33, 5.7, 6.33], "Ba108": [6.53, 7.32, 4.44]}}]}